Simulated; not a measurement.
{"formula": "Sc2MgAu4Ga", "space_group": "R-3m", "property": "plasma frequency and Fermi velocity", "method": {"name": "r²SCAN", "program": "The DFT code and BoltzTraP2 26.3.1", "known_error": "In our tests on 28 metals, its plasma frequencies missed the measured ones by 13% in the median and were mostly too high, most of all in the magnets Fe and FeSn, at 1.7 and 2.6 times the measured."}, "notes": ["BoltzTraP2 interpolated the bands from 1030 irreducible k-points. The sums over the Fermi surface are at 300 K, without spin–orbit coupling. The plasma frequency is Drude's, unscreened. All electrons are taken to have one mean free path λ, which isn't calculated. Correlations that make electrons heavier are left out."], "values": {"plasma_frequency_eV": 4.6, "rms_fermi_velocity_1e5_m_per_s": 6.04, "resistivity_times_mean_free_path_1e-16_ohm_m2": 15.5, "lowest_plasma_frequency_eV": 4.45, "highest_plasma_frequency_eV": 4.67, "resistivity_times_mean_free_path_along_best_axis_1e-16_ohm_m2": 15.1, "resistivity_times_mean_free_path_along_worst_axis_1e-16_ohm_m2": 16.2}, "structure": {"cell": {"a": 4.666, "c": 22.966}, "sites": [["Sc", "6c", 0, 0, 0.2472], ["Mg", "3a", 0, 0, 0], ["Au", "6c", 0, 0, 0.1222], ["Au", "6c", 0, 0, 0.3726], ["Ga", "3b", 0, 0, 0.5]], "relaxed_in": "r²SCAN", "starting_structure": "a calculated one from the Alexandria database"}, "ground_state": {"method": "r²SCAN", "program": "dft", "energy_above_hull_meV_per_atom": 70, "magnetic_order": "none"}, "notes_on_the_results": {"notes": ["The plasma frequency is 4.67 eV in the ab plane and 4.45 along c, with a root mean square of 4.60. On their own k-mesh, these sums have 0.40 states per eV and atom at the Fermi level.", "The resistivity times λ is 15.1 × 10⁻¹⁶ Ω m² in the ab plane and 16.2 along c, with a harmonic mean of 15.5."]}, "run_times": {"this_property": ["r²SCAN single point with band energies, 2 runs (8 atoms, 338 k-points): 19 s (bands at 58 k-points) and 22 s (bands at 144 k-points) on 4 vCPUs (AMD EPYC).", "r²SCAN single point with band energies, 5 runs (8 atoms, 338 k-points): from 14 s (bands at 396 k-points) to 25 s (bands at 1,030 k-points) on 16 vCPUs (AMD EPYC), summing to 86 s.", "BoltzTraP2, band interpolation and Boltzmann transport, 4 runs (8 atoms): from 9 s (6 bands, 58 irreducible k-points) to 15 s (7 bands, 1,030 irreducible k-points) on 4 vCPUs (AMD EPYC), summing to 50 s.", "Together these used 29 vCPU-minutes."]}}